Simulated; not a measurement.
{"formula": "KFeF4", "space_group": "Pnma", "property": "magnetic ordering temperature, exchange couplings and magnons", "method": {"name": "r²SCAN+U (U = 2.5 eV on Fe) fit to collinear orders' energies, with a classical Monte Carlo", "program": "The DFT code and UppASD 6.0.2", "known_error": "On oxides and fluorides with a U it was mostly too low, and came within a quarter of the measured ordering temperature for 7 of 9 in our first test but only 1 of 11 in a second, where it gave 0.1 to 2 times the measured one, and it was far too high for a ferromagnetic iodide."}, "notes": ["The couplings are from the energies of collinear orders, with the relaxed crystal held. 12 runs were made, in cells of up to 96 atoms. The k-meshes have 8 to 18 points.", "The Curie–Weiss temperature is much rougher than an ordering temperature, and can have the wrong sign where couplings compete.", "A coupling's neighbours are the number of such pairs that an atom of its first site has, on average.", "With the same couplings, quantum spins S would have mean-field and Curie–Weiss temperatures (S + 1)/S times as large as these classical ones.", "With a U the couplings and magnons may still be too strong. Classical spins order too low, which can hide that in the temperature.", "The remaining notes are on the crystal's structure and ground state.", "A measured crystal that otherwise matches it is reported with a distortion to a lower symmetry, which the calculated one lacks.", "In our tests on five chlorides and bromides, the gap in r²SCAN with a U was up to 1.5 eV too narrow. We have tested no fluoride, whose gap may be several eV too narrow.", "r²SCAN+U can choose the wrong magnetic order, or give one to a crystal that really has none."], "caution": "Some of these results are doubtful; see the notes after them.", "structure": {"cell": {"a": 12.212, "b": 7.606, "c": 7.793}, "sites": [["K", "4c", 0.0138, 0.25, 0.1241], ["K", "4c", 0.0276, 0.25, 0.6253], ["Fe", "8d", 0.248, 0.5008, 0.3745], ["F", "4c", 0.2828, 0.25, 0.3379], ["F", "4c", 0.2887, 0.25, 0.9113], ["F", "8d", 0.0967, 0.0468, 0.3656], ["F", "8d", 0.1011, 0.0496, 0.8841], ["F", "8d", 0.2463, 0.0408, 0.6245]], "relaxed_in": "r²SCAN+U (U = 2.5 eV on Fe)", "starting_structure": "a measured one from the Crystallography Open Database"}, "values": {"neel_temperature_K": 145, "mean_field_temperature_K": 347, "curie_weiss_temperature_K": -353, "model_keeps_the_order": true, "magnon_bandwidth_meV": 36, "fastest_magnon_speed_km_per_s": 16, "mean_spins_with_what_they_induce_μB": {"Fe": 5.0}, "chief_couplings": [{"pair": "Fe–Fe", "distance_Å": 3.79, "neighbours": 1, "spins": "opposed", "J_meV": -20.5}, {"pair": "Fe–Fe", "distance_Å": 3.82, "neighbours": 1, "spins": "opposed", "J_meV": -20.3}, {"pair": "Fe–Fe", "distance_Å": 3.9, "neighbours": 2, "spins": "opposed", "J_meV": -24.8}, {"pair": "Fe–Fe", "distance_Å": 5.44, "neighbours": 2, "spins": "parallel", "J_meV": -0.37}]}, "measured": ["The measured magnetic order is antiferromagnetic, by neutron diffraction, on a single crystal, at low temperature, for the crystal whose published structure has space group Pmn2_1 (Heger and Geller, Physica Status Solidi (b), 1972).", "The measured Néel temperature is 136.2 K, by Mössbauer spectroscopy, for the crystal whose published structure has space group Pmn2_1 (Slivka et al., Physical Review B, 1984).", "A real order can be non-collinear, or repeat over a longer distance than any of the few arrangements that are calculated.", "Measured on KFeF4 (phase not stated): Curie-Weiss temperature -250 K (approximate value).", "Measured on KFeF4 (phase not stated): Néel temperature 137 K (Mössbauer and neutron diffraction).", "Measured on KFeF4 (phase not stated): Néel temperature 135.79 K (Mössbauer)."], "ground_state": {"method": "r²SCAN+U", "program": "dft", "energy_above_hull_meV_per_atom": 0, "magnetic_order": "antiferromagnetic"}, "notes_on_the_results": {"notes": ["They are fitted to E = −Σ J e·e over pairs of unit vectors, so a positive J favours parallel spins. There are 7 couplings, out to 6.4 Å, which take in those of longer bonds. Of the couplings, 3 are too small to tell from none, and taken as none. The fit misses the energies by 0.31 meV per spin, where those energies span 91 meV per spin.", "All of one atom's couplings add up to: Fe +89.8 meV. In such a sum each counts as positive where it favours this order. In the model, parallel spins lie 91 meV per spin above this order, with the structure held.", "In the model this order is stable against every small turn, so no spiral, canting or other order lies lower.", "In one direction its order has next to no stiffness, since its layers or chains are hardly coupled or since couplings cancel, and a lone layer or chain of such spins never quite orders. So the Monte Carlo's figure is only an estimate: the temperature at which the order spreads across the finite sample that was simulated, or across one of its layers. Whether and where the real crystal orders would depend on its anisotropy and on quantum fluctuations, which are left out.", "The magnons are from linear spin-wave theory without anisotropy. The long waves' speed in the slowest direction couldn't be settled.", "The remaining notes are on the crystal's structure and ground state.", "The crystal's relaxation began in space group Pmn2_1 with 48 atoms in the primitive cell, and ended within 0.03 Å of the higher symmetry of space group Pnma."]}, "run_times": {"this_property": ["r²SCAN+U single point, 12 runs (spin-polarised): from 19 s (48 atoms, 18 k-points) to 72 s (96 atoms, 8 k-points) on 16 vCPUs, summing to 8.8 min.", "UppASD, classical Heisenberg Monte Carlo temperature scan with the model's ground state and spin waves (8 spins and 24 couplings per cell, supercells of some thousands of spins): 72 s on 16 vCPUs (AMD EPYC).", "Together these used 2.7 vCPU-hours."]}}